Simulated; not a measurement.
{"film": "amorphous In₂O₃", "defect": "an oxygen vacancy", "method": "Plane-wave PAW DFT in VASP 6.6.1, with the potentials In_d, Ga_d_GW, Zn, O and H, at 450 eV, in a periodic amorphous cell of about 72 metal atoms, made self-consistent at the one k-point (¼, ¼, ¼). Each run begins with a rough one in PBEsol, which in a charged cell gives a BRMIX warning, as it starts from neutral atoms. Every run is a single point at a structure that r²SCAN relaxed in our DFT code, in a cell that a learned potential had quenched. A defect's structure is a minimum from a search about one site. It needn't be the lowest there, nor its charge the stable one. The cell has one defect for about 100 O, and a uniform background cancels any charge. Its O are matched to the perfect film's by the least movement, which also names any vacant site, and a distance from the defect is from the nearest of that site and its H. r²SCAN and LAK are meta-GGAs, and HSE06 is a screened hybrid. A shift is a core electron's binding energy, as XPS sees it, less its element's mean in the perfect cell. An initial-state shift has no hole, and is that of the depth of r²SCAN's 1s level, for the metals too. A shift with the hole comes from the cost in total energy of taking an electron from one atom's O 1s, In 3d, Ga 2p or Zn 2p shell and out of the cell, while the valence electrons relax, without spin, and the atoms and the other core electrons are held. That cost less the 1s level's depth is set against its mean over eight O, or two atoms of that metal, drawn at random from the perfect cell, and the difference is added to the initial-state shift. A defect's cell is aligned with the perfect one on the levels of the half of the atoms that lie furthest from the defect. The atoms described are any hydroxyl's O, the nearest metal to any H on metal and, where electrons are trapped, the nearby metal or pair of metals whose spheres gain most s electrons in r²SCAN. Beside an H, those must also match the metals that hold the electrons in our DFT code. If that leaves no O or no metal, the most changed one is added, which is that within 4 Å whose 1s level the defect moves most, up or down. In, Ga and Zn count as bonded to O within 2.65, 2.35 and 2.5 Å, and to H within 2.45, 2.2 and 2.25, and H to O within 1.3.", "film's_making": "The film is modelled by 7 cubic, periodic and stoichiometric cells of 180 atoms, with no surface and no hydrogen of their own. A learned potential cooled each from a melt, at 30 K/ps from 1,900 to 700 K, at no pressure. Most compositions were cooled more slowly, but those like this one then tend to crystallise. 5 more of this film's cells were dropped for beginning to crystallise. r²SCAN relaxed the cells to zero pressure, though a cube keeps a shear stress of about 1 GPa, and aged them: it put a vacancy (neutral, and +2) or a proton at each O, or a hydride beside each metal atom, relaxed, undid that and relaxed again, and kept any form that was over 0.04 eV lower with no O–O or metal–metal bond. A wider search can still find lower ones. A sputtered or ALD film isn't made so, and its structure may differ.", "known_errors": "An initial-state shift can have the wrong sign beside a defect: in our first 450 or so defects, r²SCAN's hole added 0.4 to 1.0 eV at a hydroxyl, and took 0.3 to 1.0 eV from a metal with trapped electrons, 0.2 ± 0.1 from a hydride's metal and 0.1 ± 0.2 from an O beside a vacancy. Beside a charged defect that was alone, with no free carriers, the shifts would be roughly 0.2 eV higher for each positive charge and lower for each negative one, which can be 100% of them, and that isn't added. The few drawn atoms leave the zero of the shifts with a hole unsure by about 0.04 eV, or 8% of a shift of 0.5 eV. In five defects' cells, a cutoff of 600 eV or four k-points moved r²SCAN's shifts by at most 0.01 eV, or 2% of their mean size. Between gases, such shifts were within about 5% of those of PySCF with all electrons, though each metal had only two or three gases. No larger cell was tried, and no second code has repeated a film.", "lab_check": "Against hydroxyls' measured O 1s shifts in eight crystalline hydroxides and oxyhydroxides, r²SCAN's were 14% (0.16 eV) off on average, mostly too small, which passes our bar of 25%. LAK's and HSE06's were 12% off. In amorphous InGaZnO₄, ZnGa₂O₄ and ZnAl₂O₄, seven separations of O 1s from a metal's line, less the same in that metal's own oxide, were 92% (0.23 eV) off in r²SCAN, which misses that bar, though the sources themselves scatter by 0.1 to 0.3 eV. The shifts of metal–metal bonds in GaSe and InSe had the right sign and were 33% too small, but are too few for a test. No shift at a vacancy or a hydride was checked.", "series": "XPS shifts: oxygen vacancies in amorphous In₂O₃", "cell": {"name": "cell 4, site 116", "atoms_with_no_defect": "In72 O108", "side_Å": 13.44, "film's_density_g/cm³": 6.77}, "charge": "+2", "metals_about_the_vacant_site_in_the_perfect_film": "In4", "atoms_within_4_Å_of_the_defect_or_described_below,_by_their_numbers_in_this_cell,_xyz_in_Å": "the vacant site: 0.00 0.00 0.00; O 130: 0.39 -0.63 1.71; In 39: -1.46 -0.08 -1.56; In 51: 1.92 -0.97 0.28; In 54: -1.53 0.44 1.64; O 132: 0.33 0.57 -2.32; O 77: 2.33 1.07 -0.12; O 116: -2.37 1.20 -0.21; In 49: 1.09 2.35 0.89; O 102: -2.36 -1.48 0.48; O 109: 0.57 -2.90 -0.16; O 93: -0.04 2.98 -0.84; O 125: -0.62 2.38 2.10; O 101: 2.62 -1.62 -1.58; In 19: -1.51 -3.11 -0.66; O 173: -1.60 -1.98 -2.43; O 159: 1.71 1.55 2.80; In 52: 1.00 -0.38 3.70; In 14: 1.76 -0.42 -3.43; O 129: -1.98 -0.80 3.26", "about_this_form": ["This form is a minimum in r²SCAN, but not in HSE06. Relaxing it in HSE06 in our DFT code led to another structure, with a move of 1.0 Å and a formation energy about 0.3 eV lower. All values here, HSE06's included, are at r²SCAN's structure.", "The film doesn't go back once this defect is undone, so its changes include a lasting rearrangement."], "atoms": [{"line": "O 1s of atom 116", "is": "the most changed O within 4 Å", "neighbours_(and_how_many_O_each_metal_has)": "In at 2.07 Å (5 O), In at 2.17 Å (6 O), In at 2.24 Å (6 O)", "from_the_defect_Å": 2.66, "in_the_perfect_film": "In at 2.07 Å (6 O), In at 2.10 Å (6 O), In at 2.17 Å (6 O)", "moved_from_there_Å": 0.43, "initial-state_shift_in_r²SCAN_eV": 0.35, "of_which_the_change_from_the_perfect_film_eV": 1.07, "shift_with_the_hole_eV": {"r²SCAN": 0.12, "LAK": 0.15, "HSE06": 0.13}}, {"line": "In 3d of atom 52", "is": "the most changed metal within 4 Å", "neighbours": "O at 2.04, 2.10, 2.13 and 2.25 Å; nearest metal In at 3.13 Å", "from_the_defect_Å": 3.85, "in_the_perfect_film": "O at 1.97, 2.07, 2.11, 2.37 and 2.38 Å; nearest metal In at 3.22 Å", "moved_from_there_Å": 0.46, "initial-state_shift_in_r²SCAN_eV": 0.71, "of_which_the_change_from_the_perfect_film_eV": 0.57, "shift_with_the_hole_eV": {"r²SCAN": 0.56, "LAK": 0.57, "HSE06": 0.6}}], "other_atoms_within_4_Å": {"columns": "the atom (and its neighbours), its distance from the defect in Å, its initial-state shift in r²SCAN, and the change in that from the perfect film, in eV", "rows": ["O 130 (In3, was In4) 1.86 0.34 0.10", "In 39 (5 O) 2.14 0.34 0.39", "In 51 (5 O) 2.17 0.01 0.21", "In 54 (6 O) 2.29 0.26 0.20", "O 132 (In3) 2.41 -0.33 0.60", "O 77 (In3) 2.57 -0.25 0.15", "In 49 (5 O, was 6 O) 2.74 -0.16 -0.13", "O 102 (In5, was In4) 2.83 0.60 0.11", "O 109 (In4, was In3) 2.96 0.46 0.66", "O 93 (In3) 3.10 -0.08 -0.05", "O 125 (In4) 3.23 0.13 -0.08", "O 101 (In4, was In3) 3.46 -0.05 0.48", "In 19 (5 O) 3.52 0.48 0.33", "O 173 (In4) 3.52 0.60 0.30", "O 159 (In4) 3.63 -0.10 -0.11", "In 14 (5 O, was 6 O) 3.88 -0.11 0.00", "O 129 (In3, was In4) 3.90 -0.08 -0.37"]}, "initial-state_shifts_in_r²SCAN_of_the_cell's_107_O": {"mean_change_from_the_perfect_film_of_the_12_within_4_Å_eV": 0.24, "greatest_eV": {"here": 0.81, "at_the_same_sites_in_the_perfect_film": 0.6}, "number_over_+0.8_eV": {"here": 1, "at_the_same_sites_in_the_perfect_film": 0}}, "rough_addition_to_the_shifts_beside_the_defect_if_it_were_alone,_with_no_background_or_free_carriers,_as_a_point_charge_in_the_film's_calculated_static_permittivity_eV": 0.31, "mean_seconds_for_one_hole_on_16_vCPUs,_with_the_last_two_starting_from_r²SCAN's_orbitals": {"the start in PBEsol": 151, "r²SCAN": 230, "LAK": 342, "HSE06": 1610}, "run_times": ["r²SCAN ground state, with core levels and field gradients, in VASP, 2 runs (179 to 180 atoms): 718 to 721 s each on 16 vCPUs (AMD EPYC).", "single points with a core hole in r²SCAN, then LAK, then HSE06, in VASP, 2 runs (179 atoms): 1,998 to 2,669 s each on 16 vCPUs (AMD EPYC, Intel Xeon).", "LAK ground state, with core levels and field gradients, in VASP (179 atoms): 1,116 s on 16 vCPUs (Intel Xeon).", "HSE06 ground state, with core levels and field gradients, in VASP (179 atoms): 3,859 s on 16 vCPUs (AMD EPYC)."]}